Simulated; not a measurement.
{"formula": "Pb2ScNbO6", "space_group": "P2_1/c", "property": "relaxed structure and formation energy", "method": {"name": "r²SCAN", "program": "dft", "known_error": "On oxides and halides in our tests, it missed measured formation enthalpies by 0.07 eV per atom and volumes by 1% on average. Its competing phases and elements may have used any of our builds. Put on one zero, their energies agreed within 0.13 meV per atom in nine of ten, but about one magnetic run in fifty ended in another state."}, "notes": ["The values with spin–orbit coupling rest on a further run, with no atom moved. All the others leave it out. In our tests on four compounds of Pb, formation energies lay 0.12 eV per atom below measured enthalpies on average without the coupling, and 0.03 below with it.", "The hull is built from a list of measured and predicted phases of these elements, in the same method. Most of those were relaxed by a learned potential and then loosely by DFT, which in a few left the potential's cell as it was.", "In our tests the cohesive energies of 22 transition metals missed by 0.4 eV per atom on average, and a compound carries its elements' errors in proportion.", "Without spin–orbit coupling, which lowers free atoms of Tl, Pb, Bi and Po, the cohesive energy is too high.", "A label such as O1 counts that element's sites, in the structure's order.", "Through its 9 O, Pb shares faces with 1 Sc and 1 Nb, edges with 6 Pb, 3 Sc and 3 Nb, and corners with 6 Pb. Through its 6 O, Sc shares faces with 2 Pb, edges with 6 Pb, and corners with 6 Nb. Through its 6 O, Nb shares faces with 2 Pb, edges with 6 Pb, and corners with 6 Sc.", "The formation energy is relative to fcc Pb, hcp Sc (ferromagnetic in r²SCAN, unlike the real metal; the moments lower that metal by about 40 meV per Sc atom), bcc Nb and O₂ molecules.", "The gap in r²SCAN is typically 20 to 30% too narrow, by our tests.", "With spin–orbit coupling a gap in r²SCAN is usually too narrow, so it needn't be nearer the real one than the gap without."], "values": {"formation_energy_eV_per_atom": -2.514, "energy_above_hull_meV_per_atom": 24, "cohesive_energy_eV_per_atom": 5.83, "band_gap_eV": 2.74, "gap_is_direct": false, "least_direct_gap_eV": 2.78, "density_g_per_cm3": 8.07, "volume_Å3_per_atom": 13.35, "magnetic_order": "none", "formation_energy_with_spin_orbit_eV_per_atom": -2.446, "band_gap_with_spin_orbit_eV": 2.57, "least_direct_gap_with_spin_orbit_eV": 2.61, "dimensions_of_bonding": 3, "is_polar": false, "nearest_neighbours_Å": {"Nb–O": 1.99, "Sc–O": 2.11, "Pb–O": 2.56}, "neighbours": {"Pb": "9 O at 2.56 to 3.00 Å [3 more O at 3.18 to 3.22 Å]", "Sc": "6 O at 2.11 Å [ScO₆ octahedron]", "Nb": "6 O (2 at 1.99 and 4 at 2.00 Å) [NbO₆ octahedron]", "O1": "1 Nb at 1.99 Å, 1 Sc at 2.11 Å (Nb–O–Sc 160°) and 3 Pb (1 at 2.59, 1 at 2.83 and 1 at 2.96 Å)", "O2": "1 Nb at 2.00 Å, 1 Sc at 2.11 Å (Nb–O–Sc 163°) and 3 Pb (1 at 2.57, 1 at 2.72 and 1 at 3.00 Å)", "O3": "1 Nb at 2.00 Å, 1 Sc at 2.11 Å (Nb–O–Sc 162°) and 3 Pb (1 at 2.56, 1 at 2.75 and 1 at 2.96 Å)"}, "shortest_distances_of_other_pairs_Å": {"Pb–Nb": 3.47, "Pb–Sc": 3.48, "Pb–Pb": 3.99}, "lowest_mixture_of_other_formulas": [{"formula": "Pb4ScNb3O13", "space_group": "P1", "share_of_atoms": 0.7, "formation_energy_eV_per_atom": -2.468, "structure_is_by_analogy": true}, {"formula": "Sc2O3", "space_group": "Ia-3", "share_of_atoms": 0.167, "formation_energy_eV_per_atom": -3.857, "structure_is_from": "the Materials Project"}, {"formula": "PbO", "space_group": "P4/nmm", "share_of_atoms": 0.133, "formation_energy_eV_per_atom": -1.248, "structure_is_from": "the Materials Project"}], "energy_above_that_mixture_meV_per_atom": 24}, "measured": ["Measured on ScNb(PbO3)2 (alloy, Pm-3m): band gap 3.2 eV (optical absorption edge)."], "structure": {"cell": {"a": 5.765, "b": 5.735, "c": 9.905, "beta": 125.41}, "sites": [["Pb", "4e", 0.2604, 0.0073, 0.751], ["Sc", "2a", 0, 0, 0], ["Nb", "2d", 0.5, 0, 0.5], ["O", "4e", 0.1969, 0.0035, 0.2576], ["O", "4e", 0.2752, 0.727, 0.0344], ["O", "4e", 0.3094, 0.2381, 0.0338]], "relaxed_in": "r²SCAN", "before_relaxation": {"source": "a calculated one from the Alexandria database", "space_group": "P2_1/c", "cell": {"a": 5.803, "b": 5.801, "c": 10.031, "beta": 125.28}, "sites": [["Pb", "4e", 0.2558, 0.0166, 0.7505], ["Sc", "2a", 0, 0, 0], ["Nb", "2d", 0.5, 0, 0.5], ["O", "4e", 0.1954, 0.0084, 0.2565], ["O", "4e", 0.2615, 0.7169, 0.0322], ["O", "4e", 0.3172, 0.2277, 0.0323]]}}, "notes_on_the_results": {"notes": ["DFT reaches this structure both by itself and after a learned potential has taken the relaxation's first steps. No distortion of lower symmetry was looked for, except any that an order of spins or orbitals brings, so the crystal may be unstable against one.", "Another structure of this formula, one from the Materials Project in space group Fm-3m, lies 21 meV per atom above the crystal.", "No moments survive from a start with parallel spins.", "The band gap is indirect, from the zone-boundary point k = (0.5, 0.5, −0.5) to Γ. The least direct gap lies at Γ. Here k is in the reciprocal axes of the conventional cell."]}, "run_times": {"relaxation_and_ground_state": ["The learned potential PET-MAD, first guess at the structure, which DFT may not use (20 atoms): 13 s on 4 vCPUs (Intel Xeon).", "r²SCAN single point, 3 runs (20 atoms): from 8 s (24 k-points) to 19 s (36 k-points, spin-polarised) on 4 vCPUs (Intel Xeon), summing to 46 s.", "r²SCAN relaxation, 3 runs (20 atoms): from 9 s (24 k-points, 5 steps) to 22 s (36 k-points, 9 steps) on 16 vCPUs (Intel Xeon), summing to 49 s.", "r²SCAN single point with band energies, 2 runs (20 atoms, 36 k-points): 10 s (bands at 50 k-points) and 25 s (bands at 96 k-points) on 16 vCPUs (Intel Xeon).", "r²SCAN single point with band energies (20 atoms, 36 k-points, bands at 10 k-points): 12 s on 4 vCPUs (Intel Xeon).", "r²SCAN+SOC single point with band energies, 2 runs (20 atoms, 24 k-points): 14 s (bands at 12 k-points) and 16 s (with a search for the band edges over many further k-points) on 16 vCPUs (Intel Xeon).", "Together these used 35 vCPU-minutes."]}}